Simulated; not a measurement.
{"formula": "HfS3", "space_group": "P2_1/m", "property": "point defect", "of": {"defect": "P on S's site", "site": ["S", "2e", 0.0302, 0.25, 0.8277]}, "method": {"name": "DD-RSH-CAM supercell at one k-point, with the atoms held where r²SCAN+rVV10 left them after a search in PBEsol, and corrected for its size", "program": "VASP 6.6.1, with our DFT code for the band gap and the permittivities, and pydefect 0.10.1 for the correction", "known_error": "Four deep acceptors' levels were 0.4 to 1.2 eV deeper than measured."}, "notes": ["Only the nearest neighbours are listed, so longer bonds may be left out.", "The remaining notes are on the crystal's structure and ground state.", "The gap in r²SCAN+rVV10 is typically 20 to 30% too narrow, by our tests."], "caution": "Some of these results are doubtful; see the notes after them.", "structure": {"cell": {"a": 5.104, "b": 3.596, "c": 8.987, "beta": 97.43}, "sites": [["Hf", "2e", 0.2149, 0.25, 0.3453], ["S", "2e", 0.0302, 0.25, 0.8277], ["S", "2e", 0.6233, 0.25, 0.8301], ["S", "2e", 0.7377, 0.25, 0.4466]], "relaxed_in": "r²SCAN+rVV10", "starting_structure": "a calculated one from the Materials Project"}, "values": {"host_band_gap_eV": 2.25, "stable_charges": [3, 2, 1, 0, -1], "transition_levels": [{"charges": "+3/+2", "above_valence_band_eV": 0.53, "below_conduction_band_eV": 1.72}, {"charges": "+2/+1", "above_valence_band_eV": 0.57, "below_conduction_band_eV": 1.68}, {"charges": "+1/0", "above_valence_band_eV": 1.32, "below_conduction_band_eV": 0.93}, {"charges": "0/-1", "above_valence_band_eV": 1.43, "below_conduction_band_eV": 0.82}]}, "ground_state": {"method": "r²SCAN+rVV10", "program": "our DFT code", "energy_above_hull_meV_per_atom": 0, "magnetic_order": "none"}, "notes_on_the_results": {"notes": ["Charges from +3 to −1 were calculated, in a supercell of 48 atoms whose images lie 9.7 Å apart. There, at one k-point, VASP relaxed 16 defect structures with PBEsol, and then, with r²SCAN+rVV10, the best at each charge that the defect held. A relaxation stops, often at its first step in the second functional, once it is predicted to gain under 4 meV more in the first or 8 meV in the second, and that gain is counted. One that runs out of steps may have up to 50 meV left. The size correction (after Kumagai and Oba) uses a static permittivity of 5.8 to 14.6 by axis. Of three sites it is on the one that is lowest at a charge of −1, by 0.03 and 0.70 eV in PBEsol. Its other charges were started only there, and on another site its levels may differ.", "VASP then ran DD-RSH-CAM on five of the defect's structures and on the perfect cell, with the atoms held. Those are the states that were stable in r²SCAN or might become so, and the hybrid hasn't tested any other charge. The valence-band top is the perfect cell's highest level, moved by r²SCAN's step from its k-point to the true top, and the gap of 2.3 eV is DD-RSH-CAM's by our DFT code. These values leave out spin–orbit coupling, which hardly changes the ground state's gap. DD-RSH-CAM's share of exact exchange falls from 100% at short range to 15% at long range, which is the inverse of the crystal's electronic permittivity, and is half way between at 0.4 Å. Where a band edge is made of d levels whose shell isn't full, DD-RSH-CAM's gap can be far too wide: by 1 to 3 eV in the monoxides from MnO to NiO (Liu et al., 2020, J. Phys.: Condens. Matter 32, 015502). In our tests it is 0.7 eV too wide in TiO₂, whose shell is empty, and in LiCoO₂, whose cobalt has no moment, it is 6.5 eV where HSE06 gives 4.2.", "As the Fermi level rises through the gap, the defect's charge goes from +3 to +2, then +1, then 0, then −1. (+3/+2) lies 0.53 eV above the valence-band top and 1.72 eV below the conduction-band bottom. (+2/+1) lies 0.57 eV above the valence-band top and 1.68 eV below the conduction-band bottom. (+1/0) lies 1.32 eV above the valence-band top and 0.93 eV below the conduction-band bottom. (0/−1) lies 1.43 eV above the valence-band top and 0.82 eV below the conduction-band bottom.", "Counting from the valence-band top, the study from r²SCAN+rVV10's energies, in HSE06's gap of 2.0 eV, has (+3/+2) at 0.21 eV; (+2/+1) at 0.42 eV; (+1/0) at 1.01 eV; (0/−1) at 1.25 eV. That puts (+3/+2) 1.76 eV, (+2/+1) 1.55 eV, (+1/0) 0.96 eV and (0/−1) 0.72 eV below HSE06's conduction-band bottom.", "At a charge of −1, it has 1 S at 2.14 Å and 2 Hf at 2.56 Å, where S had 1 S at 2.08 Å and 2 Hf at 2.59 Å. At a charge of 0, with one unpaired electron and 47% of the atoms' spin on one P, it has 1 S at 2.07 Å, where S had 1 S at 2.08 Å. At a charge of +1, it has 2 S at 2.10 to 2.17 Å, where S had 1 S at 2.08 Å, and lies 0.7 Å off the site, and one S atom has moved 0.8 Å towards the defect's site. At a charge of +2, with one unpaired electron and 47% of the atoms' spin on one P, it has 2 S at 2.06 to 2.13 Å, where S had 1 S at 2.08 Å, and lies 0.8 Å off the site, and one S atom has moved 0.8 Å towards the defect's site. At a charge of +3, it has 3 S at 2.08 to 2.22 Å, where S had 1 S at 2.08 Å, and lies 1.2 Å off the site, and one S atom has moved 0.8 Å towards the defect's site.", "The charges +2 and 0 are stable by 0.05 eV at most, which is within this method's error, so they may not all be stable."]}, "run_times": {"this_property": ["Our DFT code, r²SCAN DFPT permittivity and Born charges with their ground state (8 atoms, 96 k-points, 640-point k-mesh for the field's response in a reduced basis): 5.2 min on 16 vCPUs (AMD EPYC).", "Our DFT code, RPA@r²SCAN dielectric matrix at one q-point with its ground state (8 atoms, 4 k-points, 682 empty bands, 150 eV screening cutoff): 16 s on 16 vCPUs (AMD EPYC).", "Our DFT code, DD-RSH-CAM single point (8 atoms, 96 k-points): 88 s on 16 vCPUs (AMD EPYC).", "Our DFT code, DD-RSH-CAM's screened stand-in single point with band energies (8 atoms, 96 k-points, bands at 4 k-points): 2.1 min on 16 vCPUs (AMD EPYC).", "Our DFT code, r²SCAN single point, 2 runs (8 atoms): 3 s (60 k-points) and 7 s (252 k-points) on 4 vCPUs (AMD EPYC).", "Our DFT code, r²SCAN single point with band energies, 4 runs (8 atoms): from 4 s (60 k-points, bands at 11 k-points) to 10 s (120 k-points, bands at 4 k-points) on 4 vCPUs, summing to 27 s.", "Our DFT code, HSE06 single point with band energies (8 atoms, 96 k-points, bands at 4 k-points): 96 s on 16 vCPUs (Intel Xeon).", "Our DFT code, r²SCAN DFPT Γ-point phonons, permittivity and Born charges with their ground state (8 atoms, 96 k-points, 640-point k-mesh for the field's response in a reduced basis): 3.9 min on 16 vCPUs (AMD EPYC).", "pydefect, finite-size charge corrections, 21 runs: 2 s each on 4 vCPUs (Intel Xeon), summing to 42 s.", "Its runs, timed or not, include those on the perfect crystal, and the semilocal search for the defect's structures."]}}